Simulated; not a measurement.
{"formula": "Y2Ru2In", "space_group": "P4/mbm", "property": "relaxed structure and formation energy", "method": {"name": "r²SCAN", "program": "dft", "known_error": "On alloys and other crystals with few anions or none in our tests, it missed measured formation enthalpies by 0.05 eV per atom and volumes by 1.5% on average. Its competing phases and elements may have used any of our builds. Put on one zero, their energies agreed within 0.13 meV per atom in nine of ten, but about one magnetic run in fifty ended in another state."}, "notes": ["A learned potential took the relaxation's first steps, and DFT finished it. No distortion of lower symmetry was looked for, except any that an order of spins or orbitals brings, so the crystal may be unstable against one.", "The hull is built from a list of measured and predicted phases of these elements, in the same method. Most of those were relaxed by a learned potential and then loosely by DFT, which in a few left the potential's cell as it was.", "In our tests the cohesive energies of 22 transition metals missed by 0.4 eV per atom on average, and a compound carries its elements' errors in proportion.", "The states at the Fermi level are averaged over about 0.1 eV.", "The formation energy is relative to hcp Y (ferromagnetic in r²SCAN, unlike the real metal; the moments lower that metal by about 40 meV per Y atom), hcp Ru and tetragonal In.", "Our list of phases has no other structure of this formula, so none was compared."], "values": {"formation_energy_eV_per_atom": -0.4, "energy_above_hull_meV_per_atom": 58, "cohesive_energy_eV_per_atom": 5.05, "band_gap_eV": 0.0, "states_at_fermi_level_per_eV_per_atom": 0.57, "unenhanced_sommerfeld_coefficient_mJ_per_K2_per_mol_of_atoms": 1.35, "density_g_per_cm3": 7.74, "volume_Å3_per_atom": 21.23, "magnetic_order": "none", "dimensions_of_bonding": 3, "is_polar": false, "nearest_neighbours_Å": {"Ru–Ru": 2.47, "Ru–In": 2.8, "Y–Ru": 2.91}, "neighbours": {"Y": "6 Ru (2 at 2.91 and 4 at 3.04 Å), 4 In at 3.36 Å and 5 Y (1 at 3.56 and 4 at 3.67 Å)", "Ru": "1 Ru at 2.47 Å, 2 In at 2.80 Å and 6 Y (2 at 2.91 and 4 at 3.04 Å)", "In": "4 Ru at 2.80 Å and 8 Y at 3.36 Å [cuboctahedron]"}, "lowest_mixture_of_other_formulas": [{"formula": "YRu2", "space_group": "P6_3/mmc", "share_of_atoms": 0.48, "formation_energy_eV_per_atom": -0.314, "structure_is_from": "the Materials Project"}, {"formula": "Y16Ru5In14", "space_group": "P2/m", "share_of_atoms": 0.467, "formation_energy_eV_per_atom": -0.598, "structure_is_by_analogy": true}, {"formula": "Y2RuIn", "space_group": "P4/mmm", "share_of_atoms": 0.053, "formation_energy_eV_per_atom": -0.523, "structure_is_by_analogy": true}], "energy_above_that_mixture_meV_per_atom": 58}, "structure": {"cell": {"a": 7.061, "c": 4.257}, "sites": [["Y", "4g", 0.1783, 0.6783, 0], ["Ru", "4h", 0.3766, 0.8766, 0.5], ["In", "2b", 0, 0, 0.5]], "relaxed_in": "r²SCAN", "before_relaxation": {"source": "a calculated one from the Alexandria database", "space_group": "P4/mbm", "cell": {"a": 7.115, "c": 4.253}, "sites": [["Y", "4g", 0.1766, 0.6766, 0], ["Ru", "4h", 0.3745, 0.8745, 0.5], ["In", "2b", 0, 0, 0.5]]}}, "notes_on_the_results": {"notes": ["No lower state came from starting with parallel or opposed spins."]}, "run_times": {"relaxation_and_ground_state": ["The learned potential PET-MAD, first guess at the structure, which DFT may not use (10 atoms): 12 s on 4 vCPUs (AMD EPYC).", "r²SCAN single point, 10 runs: from 5 s (10 atoms, 144 k-points, light settings) to 74 s (20 atoms, 72 k-points, spin-polarised, light settings) on 4 vCPUs, summing to 5.4 min.", "r²SCAN single point (20 atoms, 72 k-points, spin-polarised, light settings): 15 s on 16 vCPUs (Intel Xeon).", "r²SCAN relaxation (10 atoms, 180 k-points, 7 steps): 26 s on 4 vCPUs (Intel Xeon).", "r²SCAN single point with band energies (10 atoms, 192 k-points, bands at 128 k-points): 9 s on 16 vCPUs (Intel Xeon).", "Together these used 30 vCPU-minutes."]}}